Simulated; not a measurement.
{"formula": "CsFeI4", "space_group": "P2_1/c", "property": "band gap", "method": {"name": "HSE06, without phonons or spin–orbit coupling, but for the values that name the coupling", "program": "dft", "known_error": "In our tests on 44 magnetic insulators of 3d metals, HSE06 missed the measured gap, mostly an edge of absorption, by 0.7 eV on average, and was usually too wide."}, "notes": ["Whether the gap is direct is judged in the zone of the magnetic cell, which is twice as large as the crystal's primitive cell and folds its bands.", "That is with the moments along c, and is only an estimate, since a magnet's band edges may be other states in the two methods.", "The remaining notes are on the crystal's structure and ground state.", "r²SCAN+U+rVV10 can choose the wrong magnetic order, or give one to a crystal that really has none."], "caution": "The crystal's structure or ground state is in some doubt; see the notes after the results.", "structure": {"cell": {"a": 7.199, "b": 18.266, "c": 8.231, "beta": 107.06}, "sites": [["Cs", "4e", 0.1835, 0.1333, 0.2973], ["Fe", "4e", 0.1887, 0.6271, 0.795], ["I", "4e", 0.1795, 0.1521, 0.7979], ["I", "4e", 0.274, 0.5526, 0.0719], ["I", "4e", 0.2748, 0.5518, 0.5662], ["I", "4e", 0.3651, 0.7494, 0.8477]], "relaxed_in": "r²SCAN+U+rVV10 (U = 2.5 eV on Fe)", "starting_structure": "a measured one from the Crystallography Open Database"}, "values": {"band_gap_eV": 2.19, "gap_type": "indirect, but nearly direct", "least_direct_gap_eV": 2.22, "band_gap_with_spin_orbit_eV": 2.08, "sizes_of_the_largest_moments_within_atomic_spheres_μB": {"Fe": 3.87, "I": 0.13}}, "ground_state": {"method": "r²SCAN+U+rVV10", "program": "dft", "energy_above_hull_meV_per_atom": 24, "band_gap_eV": 1.44, "band_gap_with_spin_orbit_eV": 1.34, "magnetic_order": "antiferromagnetic"}, "notes_on_the_results": {"notes": ["The gap with spin–orbit coupling is HSE06's, less the 0.11 eV that the coupling takes from the gap in r²SCAN+U+rVV10 on this structure.", "The remaining notes are on the crystal's structure and ground state.", "A non-collinear magnetic order, of which none was calculated, is likely to be lower.", "In its magnetic order, a distortion shifts atoms by up to 0.01 Å, which is averaged out in the structure that is given.", "The ground state's band edges weren't searched for again with spin–orbit coupling, so its gap with that may be too wide."]}, "run_times": {"this_property": ["HSE06 single point with band energies (48 atoms, 3 k-points, bands at 3 k-points, spin-polarised): 3.9 min on 32 vCPUs (AMD EPYC)."]}}